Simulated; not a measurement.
{"formula": "TiSnCl6", "space_group": "C2/m", "property": "spin–orbit splittings at the band edges", "method": {"name": "r²SCAN with spin–orbit coupling", "program": "dft", "known_error": "In our tests on 11 semiconductors with no atom heavier than tellurium, r²SCAN's split-off energies were typically 5% under the measured ones (in Carrier and Wei, arXiv:cond-mat/0403409), while its gaps are usually too narrow, and its spin splittings have had only one test against measurement (Sakano et al., arXiv:1205.3005)."}, "notes": ["The bands, and so the gap, were made self-consistent with spin–orbit coupling, with no atom moved.", "The crystal has an inversion, which with time reversal keeps every level twofold, so no band's spins are split.", "Coordinates of k are in the reciprocal axes of the conventional cell."], "caution": "The crystal's structure or ground state is in some doubt; see the notes after the results.", "values": {"r²SCAN_gap_without_the_coupling_eV": 1.05, "r²SCAN_gap_with_the_coupling_eV": 1.04, "valence_top_at": "zone-boundary point k = (0.5, 0.5, 0)", "conduction_bottom_at": "zone-boundary point k = (0, 1, 0.5)", "valence_spin_splitting_meV": 0, "valence_spin_splitting_coefficient_α_eV_Å": 0, "conduction_spin_splitting_meV": 0, "conduction_spin_splitting_coefficient_α_eV_Å": 0}, "structure": {"cell": {"a": 6.49, "b": 10.482, "c": 6.333, "beta": 105.82}, "sites": [["Ti", "2a", 0, 0, 0], ["Sn", "2d", 0, 0.5, 0.5], ["Cl", "4i", 0.2476, 0, 0.7911], ["Cl", "8j", 0.2009, 0.1591, 0.229]], "relaxed_in": "r²SCAN+rVV10", "starting_structure": "a calculated one from the Alexandria database"}, "ground_state": {"method": "r²SCAN+rVV10", "program": "dft", "energy_above_hull_meV_per_atom": 45, "magnetic_order": "none"}, "notes_on_the_results": {"notes": ["Without the coupling, neither edge is a threefold level that lies clear of the other bands, so no split-off energy is given.", "The remaining notes are on the crystal's structure and ground state.", "At its size, the gap in r²SCAN+rVV10 is typically 20 to 40% too narrow, by our tests, and can be under half the real one."]}, "run_times": {"this_property": ["r²SCAN single point, 2 runs (8 atoms): 10 s (45 k-points) and 22 s (192 k-points) on 4 vCPUs (Intel Xeon).", "r²SCAN single point with band energies, 2 runs (8 atoms, 45 k-points): 12 s (bands at 38 k-points) and 24 s (bands at 85 k-points) on 4 vCPUs (Intel Xeon).", "r²SCAN+SOC single point with band energies (8 atoms, 45 k-points, with a search for the band edges over many further k-points): 20 s on 16 vCPUs (Intel Xeon).", "Together these used 9.9 vCPU-minutes."]}}